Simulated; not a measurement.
{"formula": "CdGa4P4S", "space_group": "R3m", "property": "Seebeck coefficient against doping and temperature", "of": {"carriers": "electrons"}, "method": {"name": "Boltzmann equation at a constant relaxation time, on r²SCAN's bands with spin–orbit coupling", "program": "The DFT code and BoltzTraP2 26.3.1", "known_error": "In our only tests with gaps over 1 eV in r²SCAN, on three oxides and TiCoSb, whose gaps reach 2.2 eV, it fell short of all 14 measured coefficients, typically by a third. Our checks add no k-points between the lines that a note describes, so a value can occasionally be off by several times what they show, above all where many bands cross near an edge, as in a supercell."}, "notes": ["Each mass is that of one parabolic band with as many electrons and the same conductivity or Seebeck coefficient.", "The values without an axis are for grains of all orientations side by side.", "While one sign of carrier conducts, the coefficient depends on how the relaxation time changes with energy, and not on its length. The second set of values has scattering in proportion to the density of states, which in doped crystals missed measurements by more, nearly always falling short, and sometimes had the wrong sign.", "The highest power factor is sought among the dopings of 10¹⁷ to 10²¹ per cm³ that give the coefficient the carriers' own sign, and leave the Fermi level within 0.5 eV of the gap.", "Doping only moves the Fermi level in the static crystal's bands, which is crude at 10²¹ per cm³. Phonon drag and polarons are left out, and whether the crystal can be so doped or so heated isn't calculated.", "The remaining notes are on the crystal's structure and ground state.", "The gap in r²SCAN is typically 20 to 30% too narrow, by our tests."], "structure": {"cell": {"a": 3.885, "c": 48.454}, "sites": [["Cd", "3a", 0, 0, 0], ["Ga", "3a", 0, 0, 0.1969], ["Ga", "3a", 0, 0, 0.4007], ["Ga", "3a", 0, 0, 0.5947], ["Ga", "3a", 0, 0, 0.7988], ["P", "3a", 0, 0, 0.0516], ["P", "3a", 0, 0, 0.2459], ["P", "3a", 0, 0, 0.4497], ["P", "3a", 0, 0, 0.8478], ["S", "3a", 0, 0, 0.6421]], "relaxed_in": "r²SCAN", "starting_structure": "a calculated one, made by putting other elements into a structure from the Materials Project or the Crystallography Open Database and relaxing it with the learned potential PET-OMat"}, "values": {"net_doping_per_cm3": [1e+18, 1e+19, 1e+20, 1e+21], "seebeck_coefficient_microvolt_per_K": {"300 K": [-522, -328, -158, -44], "600 K": [-630, -432, -242, -87], "900 K": [-688, -490, -295, -125]}, "seebeck_coefficient_with_scattering_by_density_of_states_microvolt_per_K": {"300 K": [-429, -238, -93, -25], "600 K": [-555, -358, -179, -54], "900 K": [-622, -424, -235, -80]}, "seebeck_coefficient_by_axis_microvolt_per_K": {"a": {"300 K": [-518, -325, -159, -44], "600 K": [-631, -433, -244, -87], "900 K": [-688, -490, -296, -124]}, "c": {"300 K": [-547, -348, -153, -47], "600 K": [-626, -428, -234, -90], "900 K": [-684, -486, -292, -130]}}, "conductivity_over_relaxation_time_1e18_per_ohm_m_s": {"300 K": [0.096, 0.95, 8.7, 67], "600 K": [0.081, 0.8, 7.7, 65], "900 K": [0.073, 0.73, 7.1, 63]}, "conductivity_over_relaxation_time_by_axis_1e18_per_ohm_m_s": {"a": {"300 K": [0.12, 1.2, 11, 87], "600 K": [0.1, 1.0, 10, 85], "900 K": [0.094, 0.94, 9.2, 82]}, "c": {"300 K": [0.039, 0.4, 4.0, 26], "600 K": [0.035, 0.35, 3.3, 26], "900 K": [0.031, 0.31, 3.0, 26]}}, "undoped_seebeck_coefficient_microvolt_per_K": {"900 K": -471}, "undoped_seebeck_coefficient_with_scattering_by_density_of_states_microvolt_per_K": {"900 K": -152}, "undoped_seebeck_coefficient_by_axis_microvolt_per_K": {"a": {"900 K": -450}, "c": {"900 K": -619}}, "undoped_conductivity_over_relaxation_time_1e18_per_ohm_m_s": {"900 K": 9.9e-05}, "undoped_conductivity_over_relaxation_time_by_axis_1e18_per_ohm_m_s": {"a": {"900 K": 0.00013}, "c": {"900 K": 3.8e-05}}, "undoped_carriers_of_each_sign_per_cm3": {"900 K": 920000000000000.0}, "fermi_level_above_the_conduction_band_bottom_eV": {"300 K": [-0.08, -0.02, 0.05, 0.23], "600 K": [-0.24, -0.12, 0.01, 0.22], "900 K": [-0.42, -0.24, -0.05, 0.2]}, "conductivity_mass_in_electron_masses": {"300 K": [0.29, 0.3, 0.32, 0.42], "600 K": [0.35, 0.35, 0.36, 0.43], "900 K": [0.39, 0.39, 0.4, 0.45]}, "seebeck_mass_in_electron_masses": {"300 K": [1.3, 1.3, 1.4, 1.5], "600 K": [1.4, 1.4, 1.5, 1.5], "900 K": [1.5, 1.5, 1.5, 1.6]}, "highest_power_factor_over_relaxation_time_1e10_W_per_m_K2_s": {"300 K": 22, "600 K": 57, "900 K": 99}, "doping_at_that_power_factor_per_cm3": {"300 K": 2e+20, "600 K": 4e+20, "900 K": 8e+20}, "seebeck_coefficient_at_that_power_factor_microvolt_per_K": {"300 K": -126, "600 K": -147, "900 K": -141}, "gap_of_these_bands_eV": 1.88}, "ground_state": {"method": "r²SCAN", "program": "dft", "energy_above_hull_meV_per_atom": 21, "magnetic_order": "none"}, "notes_on_the_results": {"notes": ["The bands have a gap of 1.88 eV, against a gap of 1.91 eV without spin–orbit coupling.", "The sums count the calculated bands' states within 1.2 eV of the band edges, with BoltzTraP2's limit on the Fermi function's argument (fd._FD_XMAX) set to 60. For the second set, our script finds the mean squared velocity at each energy in bins of 0.005 meV, on up to eight randomly shifted k-meshes.", "BoltzTraP2 interpolated the bands from 858 k-points that symmetry leaves distinct, and misses further points near the edges by about 1 meV. The crystal's lattice planes lie up to 16.2 Å apart, so each k-point near a band edge was put on a line of 16 across the zone, at right angles to those planes. As a check, the sums were repeated with lines of half as many, and with a Fourier series that is smoother from one line to the next, each time with other random shifts. That changes the given tables of Seebeck coefficients and conductivities by 3% or less, with a coefficient's size taken as at least 86 μV/K and at most 500.", "The undoped values hang on the gap, and the coefficient above all on the assumption that electrons and holes have the same relaxation time. At 900 K they hold only for a perfect crystal, since a real one's defects can outnumber so few carriers. At 300 and 600 K so few carriers cross the gap that they aren't given."]}, "run_times": {"this_property": ["r²SCAN+SOC single point with band energies, 7 runs (10 atoms, 49 k-points): from 13 s (bands at 28 k-points) to 2.8 min (bands at 196 k-points) on 16 vCPUs, summing to 9.3 min.", "BoltzTraP2, band interpolation and Boltzmann transport, 3 runs (10 atoms, 30 bands): from 55 s (446 irreducible k-points) to 73 s (858 irreducible k-points) on 4 vCPUs (AMD EPYC), summing to 3.1 min.", "Together these used 2.7 vCPU-hours."]}}